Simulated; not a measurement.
{"formula": "Mo9Se11", "space_group": "P6_3/m", "property": "optical response and colour of a metal", "method": {"name": "r²SCAN", "program": "dft", "known_error": "In our tests on 21 metals, its reflectance near 633 nm missed the measured one by 4 percentage points in the median, but by 19 to 28 in copper, TiN and AuAl₂, and in an earlier test by 38 in VN."}, "notes": ["The spectrum is that of independent particles, without local fields or spin–orbit coupling. The free electrons' damping isn't calculated, but taken as 0.1 eV. The transitions between bands are smeared by 0.1 eV, and their lifetimes, which would smooth peaks and dips, are left out.", "A reflectance is a flat surface's at normal incidence, and the colour is that of its mirror reflection in daylight. They and ε are means over polarisations. The film is free-standing and has that mean ε, and the sunlight is AM1.5G. The sphere is far smaller than the wavelength, and a value for a range is a mean over photon energy.", "The lowest plasmon is taken as the first energy at which ε₁ rises through zero with an ε₂ under 2, or under 5 if that zero is sharp. The strongest peak of energy loss can lie far higher. Over 8 eV ε₁ often grazes zero, so the plasmon can be many eV wide, and another zero could have counted. Its energy hasn't been tested against measurement."], "values": {"unscreened_plasma_energy_of_free_electrons_eV": 0.71, "least_unscreened_plasma_energy_over_polarisations_eV": 0.54, "polarisation_of_plasmon_and_onset": "across c", "lowest_plasmon_eV": 21.64, "interband_onset_eV": null, "reflectance_percent": {"450 nm": 38, "550 nm": 37, "633 nm": 35, "650 nm": 37}, "permittivity_at_633_nm": {"ε1": 9.5, "ε2": 9.3}, "interband_ε2": {"0.5 eV": 28, "0.75 eV": 12, "1 eV": 7.3, "1.25 eV": 8.3, "1.5 eV": 6.9, "2 eV": 8.6, "3 eV": 10, "5 eV": 10}, "colour_CIELAB": {"L*": 67, "a*": -2, "b*": -1, "C*": 2}, "sunlight_absorbed_by_an_opaque_piece_percent": 63, "daylight_through_a_10_nm_film_percent": 39, "width_of_hyperbolic_range_eV": 0.0, "absorption_of_a_small_sphere_in_water_um2_per_um3": {"400 to 700 nm": 9.2, "700 to 1350 nm": 4.6}, "mean_interband_ε2_from_800_to_2500_nm": 11}, "structure": {"cell": {"a": 9.559, "c": 12.192}, "sites": [["Mo", "6h", 0.1789, 0.5007, 0.25], ["Mo", "12i", 0.1646, 0.6467, 0.0615], ["Se", "4f", "1/3", "2/3", 0.6031], ["Se", "6h", 0.0099, 0.6414, 0.25], ["Se", "12i", 0.0389, 0.3368, 0.0783]], "relaxed_in": "r²SCAN", "starting_structure": "a measured one from the Crystallography Open Database"}, "ground_state": {"method": "r²SCAN", "program": "dft", "energy_above_hull_meV_per_atom": 52, "magnetic_order": "none"}, "notes_on_the_results": {"notes": ["The free electrons' plasma energy is 0.71 eV (0.8 across c and 0.5 along c). The plasmon is given for light polarised across c, where the crystal conducts best. That polarisation's ε₁ first rises through zero at 0.87 eV, but with an ε₂ of 7.0 that is too damped to count as a plasmon. The lowest zero that is sharp, or has little loss, is the plasmon at 21.64 eV.", "Up to 8 eV, the mean ε₂ of the transitions between bands has a local peak of 13 at 3.7 eV. For light polarised across c, the ε₂ of the transitions between bands is already over 1 at 0.3 eV, the lowest energy that is looked at, so no onset is given. A clear window, in which it stays under 1 just above the plasmon, is looked for only where the plasmon lies under 5 eV.", "At 633 nm, by axis, ε is 9.0 + 7.0i across c and 10 + 14i along c. Depending on the polarisation, it reflects 32% across c and 42% along c, a contrast of 10 points.", "Between 0.5 and 5 eV, a small sphere of it in water absorbs with its most prominent peak at 0.87 eV, where its cross-section for each volume is 7.8 μm² per μm³ and ε is −0.03 + 7.0i for the polarisation that absorbs most. By 5 eV that cross-section has risen further, to 46. The sphere's plasmon needs ε₁ near −3.5 and a small ε₂.", "From 4.72 eV to 5.23 eV, ε₁ is negative for one polarisation and positive for another, and that is the widest of several such stretches. But to count as hyperbolic it has to be larger in size than ε₂ in both, and no such range is 0.05 eV wide. Within that stretch it comes nearest at 4.90 eV, where ε is 1.1 + 11i across c and −1.2 + 11i along c."]}, "run_times": {"this_property": ["r²SCAN single point with independent-particle optics (40 atoms, 100 k-points, 356 empty bands): 5.7 h on 16 vCPUs (Intel Xeon)."]}}